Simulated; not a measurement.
{"series": "Guests put into the same voids of amorphous Zr₄₁Si₁₁N₄₈, in which only the guest changes", "guest": "Zn", "host": "amorphous Zr₄₁Si₁₁N₄₈", "what": "One extra Zn atom, put in turn into each cell's roomiest void and the roomiest that lies 4.5 Å or more from that, and the lowest way that was found out of the place in which it comes to rest. That can be the site of a host atom, which it has pushed away. These are single hops, often uphill or with neighbours moving too, and not a path across the film.", "method": "Plane-wave PAW DFT in our DFT code, in neutral cells at the host's own lattice, with a Gaussian smearing of 0.1 eV and no vibrational terms. r²SCAN relaxed the atoms to about 0.025 eV/Å, and ran climbing-image elastic bands to 0.06, at the one k-point (¼, ¼, ¼) and without the program's default test that a top has only one unstable direction. Its energies are single points with a search for lower electronic states, on a shifted 2×2×2 mesh, with a smooth cutoff centred on 510 eV, and are extrapolated to no smearing. PBEsol and RPBE have the same structures, scaled to the host's volume in that functional, with no relaxation or search of their own, so a very low barrier can come out negative. They start from r²SCAN's state, or for a foreign guest from V to Ni afresh, with a moment on it.", "search": "The learned potential PET-MAD-S 1.6 let the guest fall, up to six times, to any lower state that it found within 2 Å or behind a barrier under 0.3 eV. It then pulled it in up to 16 directions until it rested in a well 2 Å or more away, and relaxed up to six of those paths. r²SCAN ran up to four of the lowest. From r²SCAN's start, another learned potential then made bands to up to 32 points around the guest, and r²SCAN ran up to three of the lowest. Where r²SCAN met a lower start, both searches proposed again from there, for up to six rounds in all. r²SCAN's lowest band from the last start that moves the guest 1.8 Å or more is given, with any that ends in a well preferred.", "definitions": "The solution energy is the cell's with the guest, less the host's and that of an atom of the guest's element. Where the host relaxed to a lower state once the guest was taken out, that state is the reference (host_settled_by_eV). The barrier is the path's top over its start, and the top over the element is the sum of those two. Any settling of the glass along the path counts in its top and end. An element's reference is its crystal, relaxed in each functional: hexagonal close-packed Zn. A rate is (kT/h) exp(−barrier/kT), with that prefactor assumed, for a guest that is already at the start. It ignores the hop back, and so is no rate of diffusion. Neighbours lie within 0.45 Å of the sum of the two covalent radii. Charges and volumes are Bader's, and are null where the program warned of unstable basins at or beside the guest, and for Be, whose charges proved erratic. Moments are Hirshfeld's, and in a host that is otherwise no magnet a small one on the cell alone may be an artefact. atoms_near lists those within 3.6 Å of the guest, by their x, y and z from it in Å. band is at the one k-point, and gives each image's distance of the guest from its start in Å, and its energy in eV. Of the other bands, an unfinished one was usually stopped as too high, so its top is no saddle, and one to no well ends under 0.05 eV below its top. band's_warnings are the program's own codes. estimated_change_at_a_relaxed_volume_eV comes from the pressures and the bulk modulus, and isn't included in any value.", "lab_check": "This missed its check. It rests on three loose measurements of Cu's activation energy, with a mark of 25% on average. The last probably includes the energy of solution, and our mean top over the element is 58% under it. We found no value that we could use for amorphous Ta–N, Ta–Si–N, Ti–Si–N, W–N or a carbide. In 32 scored cases in metallic glasses the same barrier was on average 53% off, and too low in all. So these single hops' barriers and rates shouldn't be taken for those of long-range diffusion. No solution energy was checked.", "known_errors": "Sites differ, so in nitrides and carbides a case's mean solution energy has a standard error of about 0.24 eV (34% of its typical size), and its mean barrier one of 0.23 eV (18%). In other hosts those are 0.16 eV (26%) and 0.18 eV (16%). A missed path leaves a barrier too high, and a missed site leaves a solution energy too high and usually its barrier too low. A settling of the glass that no run exposed counts as binding, and leaves a solution energy too low. The later rounds of the search lowered the first round's top by over 0.1 eV in 161 of 791 voids. In 5% of hops the motion across the top is chiefly the host's, so the barrier of the guest's own step may differ. In 15 cases, a search twice as hard from another seed moved 90 solution energies by a mean of 0.24 eV (31% of their mean size): 22 down and 14 up by over 0.1 eV, and at worst by 2.0. It moved 88 barriers by a mean of 0.29 eV (22% of their mean size): 22 down and 24 up by over 0.1 eV, and at worst by 2.5. It moved those 15 cases' mean barriers by a mean of 0.16 eV (12% of their mean size). Going from the one k-point to the mesh moved 1309 barriers of voids and vacancies by a mean of 0.05 eV (5% of their mean size), and a 3×3×3 mesh then moved 16 voids' barriers by a mean of 0.02 eV (1% of their mean size). VASP's r²SCAN, on the same structures, differed from 23 barriers by a mean of 0.005 eV (0.5% of their mean size). The test of a top's order left 13 voids' barriers unchanged, 12 of them in metallic glasses. Three more, in trial cells of nitrides, gave no comparison, as the repeat found a lower start. No larger cell was tried.", "the_host": {"cells": "3 periodic cells with no surface, chosen from four or five for a low energy and no strong Bragg peak, though so small a cell can be partly ordered or demixed. Learned potentials quenched them from the melt (NEP89, under 1 GPa, at about 100 and 500 K/ps; PET-MAD-S 1.6 at about 200 K/ps), with springs to keep hot anions from pairing. The learned PET-MAD-S 1.6 annealed each briefly and kept whichever of 430 or more local disturbances, swaps of unlike atoms among them, lowered it, and r²SCAN relaxed it to about zero stress. Such a glass can still settle further, and a deposited film can be more porous, less pure or crystalline.", "atoms_in_a_cell": {"N": 54, "Si": 12, "Zr": 46}, "in_r²SCAN_without_spin": {"density_g_cm3": 5.44, "one_cell's_rough_bulk_modulus_GPa": 140, "states_at_the_Fermi_level_per_eV_and_atom": 0.15}}, "over_the_voids": {"solution_energy_eV": {"count": 6, "mean": {"r²SCAN": 0.61, "PBEsol": 0.41, "RPBE": 0.78}, "r²SCAN's_range": [0.22, 1.21], "r²SCAN's_standard_error": 0.16, "methods'_agreement_beyond_0.05_eV": {"on_each_member's_sign": {"agree": 6, "disagree": 0}, "on_each_pair's_order": {"agree": 14, "disagree": 0, "too_close_to_tell": 1}}}, "barrier_eV": {"count": 6, "mean": {"r²SCAN": 0.95, "PBEsol": 0.87, "RPBE": 0.81}, "r²SCAN's_range": [0.33, 1.38], "r²SCAN's_standard_error": 0.14, "methods'_agreement_beyond_0.05_eV": {"on_each_member's_sign": {"agree": 6, "disagree": 0}, "on_each_pair's_order": {"agree": 13, "disagree": 0, "too_close_to_tell": 2}}}, "top_over_the_element_eV": {"count": 6, "mean": {"r²SCAN": 1.55, "PBEsol": 1.29, "RPBE": 1.58}, "r²SCAN's_range": [1.08, 1.91], "r²SCAN's_standard_error": 0.13, "methods'_agreement_beyond_0.05_eV": {"on_each_member's_sign": {"agree": 6, "disagree": 0}, "on_each_pair's_order": {"agree": 13, "disagree": 0, "too_close_to_tell": 2}}}}, "voids": [{"cell": 1, "solution_energy_eV": {"r²SCAN": 0.91, "PBEsol": 0.69, "RPBE": 1.06}, "barrier_eV": {"r²SCAN": 1.0, "PBEsol": 0.91, "RPBE": 0.8}, "top_over_the_element_eV": {"r²SCAN": 1.91, "PBEsol": 1.6, "RPBE": 1.87}, "end_over_start_eV": {"r²SCAN": 0.77, "PBEsol": 0.74, "RPBE": 0.65}, "log10_of_the_hop's_rate_per_s": {"100 °C": {"r²SCAN": -0.6, "PBEsol": 0.6, "RPBE": 2.0, "spread": 2.6}, "400 °C": {"r²SCAN": 5.7, "PBEsol": 6.4, "RPBE": 7.1, "spread": 1.4}}, "in_r²SCAN": {"start's_distance_from_the_void_Å": 2.0, "at_the_start": {"neighbours": {"N": {"count": 1, "shortest_Å": 2.01, "mean_Å": 2.01}, "Si": {"count": 2, "shortest_Å": 2.5, "mean_Å": 2.5}, "Zr": {"count": 6, "shortest_Å": 2.64, "mean_Å": 2.94}}, "charge_e": -0.17, "volume_Å³": 18.0, "moment_μB": 0.0}, "host_atoms_displaced_over_1_Å_at_the_start": {}, "rise_in_the_cell's_pressure_on_insertion_GPa": 0.5, "estimated_change_at_a_relaxed_volume_eV": {"solution_energy": -0.01, "barrier": -0.01}, "at_the_top": {"neighbours": {"N": {"count": 1, "shortest_Å": 2.15, "mean_Å": 2.15}, "Zr": {"count": 5, "shortest_Å": 2.55, "mean_Å": 2.95}}, "charge_e": 0.05, "volume_Å³": 18.1, "moment_μB": 0.0}, "moving_most_across_the_top": "the guest", "at_the_end": {"neighbours": {"N": {"count": 2, "shortest_Å": 2.06, "mean_Å": 2.1}, "Zr": {"count": 5, "shortest_Å": 2.54, "mean_Å": 2.88}}, "charge_e": 0.12, "volume_Å³": 17.7, "moment_μB": 0.0}, "jump_Å": 2.19, "neighbours_left_behind": 6, "other_atoms_that_moved_over_1_Å": [], "band": [[0.0, 0.0], [0.2, 0.08], [0.5, 0.41], [0.9, 0.8], [1.4, 1.0], [1.8, 0.85], [2.2, 0.76]], "other_bands'_tops_eV": ["1.00", "1.56 (unfinished)", "1.65 (unfinished)"], "moved_with_spin": false, "rise_in_the_cell's_pressure_from_start_to_top_GPa": 0.25}}, {"cell": 1, "solution_energy_eV": {"r²SCAN": 1.21, "PBEsol": 0.96, "RPBE": 1.36}, "barrier_eV": {"r²SCAN": 0.33, "PBEsol": 0.21, "RPBE": 0.23}, "top_over_the_element_eV": {"r²SCAN": 1.54, "PBEsol": 1.17, "RPBE": 1.59}, "end_over_start_eV": {"r²SCAN": 0.16, "PBEsol": 0.17, "RPBE": 0.12}, "log10_of_the_hop's_rate_per_s": {"100 °C": {"r²SCAN": 8.5, "PBEsol": 10.1, "RPBE": 9.8, "spread": 1.6}, "400 °C": {"r²SCAN": 10.7, "PBEsol": 11.6, "RPBE": 11.4, "spread": 0.9}}, "in_r²SCAN": {"start's_distance_from_the_void_Å": 1.2, "at_the_start": {"neighbours": {"N": {"count": 3, "shortest_Å": 2.04, "mean_Å": 2.15}, "Zr": {"count": 7, "shortest_Å": 2.71, "mean_Å": 2.99}}, "charge_e": 0.15, "volume_Å³": 16.0, "moment_μB": 0.0}, "host_atoms_displaced_over_1_Å_at_the_start": {}, "rise_in_the_cell's_pressure_on_insertion_GPa": 0.38, "estimated_change_at_a_relaxed_volume_eV": {"solution_energy": 0.0, "barrier": 0.0}, "at_the_top": {"neighbours": {"N": {"count": 1, "shortest_Å": 2.02, "mean_Å": 2.02}, "Si": {"count": 1, "shortest_Å": 2.58, "mean_Å": 2.58}, "Zr": {"count": 5, "shortest_Å": 2.66, "mean_Å": 2.86}}, "charge_e": -0.23, "volume_Å³": 18.1, "moment_μB": 0.0}, "moving_most_across_the_top": "the guest", "at_the_end": {"neighbours": {"N": {"count": 2, "shortest_Å": 2.0, "mean_Å": 2.18}, "Si": {"count": 2, "shortest_Å": 2.43, "mean_Å": 2.52}, "Zr": {"count": 5, "shortest_Å": 2.67, "mean_Å": 2.87}}, "charge_e": -0.17, "volume_Å³": 17.5, "moment_μB": 0.0}, "jump_Å": 2.43, "neighbours_left_behind": 7, "other_atoms_that_moved_over_1_Å": [], "band": [[0.0, 0.0], [0.4, 0.09], [0.9, 0.2], [1.3, 0.3], [1.8, 0.35], [2.2, 0.25], [2.4, 0.17]], "other_bands'_tops_eV": ["0.35", "0.35", "0.94 (unfinished)", "0.95 (unfinished)"], "moved_with_spin": false, "rise_in_the_cell's_pressure_from_start_to_top_GPa": 0.06}}, {"cell": 2, "solution_energy_eV": {"r²SCAN": 0.55, "PBEsol": 0.38, "RPBE": 0.67}, "barrier_eV": {"r²SCAN": 1.11, "PBEsol": 0.98, "RPBE": 0.98}, "top_over_the_element_eV": {"r²SCAN": 1.65, "PBEsol": 1.37, "RPBE": 1.65}, "end_over_start_eV": {"r²SCAN": 0.96, "PBEsol": 0.88, "RPBE": 0.84}, "log10_of_the_hop's_rate_per_s": {"100 °C": {"r²SCAN": -2.0, "PBEsol": -0.4, "RPBE": -0.3, "spread": 1.7}, "400 °C": {"r²SCAN": 4.9, "PBEsol": 5.8, "RPBE": 5.8, "spread": 0.9}}, "in_r²SCAN": {"start's_distance_from_the_void_Å": 1.1, "at_the_start": {"neighbours": {"N": {"count": 1, "shortest_Å": 2.0, "mean_Å": 2.0}, "Si": {"count": 2, "shortest_Å": 2.35, "mean_Å": 2.39}, "Zr": {"count": 5, "shortest_Å": 2.91, "mean_Å": 3.06}}, "charge_e": 0.26, "volume_Å³": 15.5, "moment_μB": 0.0, "cell's_moment_μB": 0.7}, "host_atoms_displaced_over_1_Å_at_the_start": {}, "rise_in_the_cell's_pressure_on_insertion_GPa": 0.56, "estimated_change_at_a_relaxed_volume_eV": {"solution_energy": -0.01, "barrier": -0.02}, "at_the_top": {"neighbours": {"N": {"count": 2, "shortest_Å": 2.01, "mean_Å": 2.01}, "Si": {"count": 2, "shortest_Å": 2.24, "mean_Å": 2.43}, "Zr": {"count": 3, "shortest_Å": 2.86, "mean_Å": 3.07}}, "charge_e": 0.45, "volume_Å³": 15.7, "moment_μB": 0.0, "cell's_moment_μB": 1.0, "atoms_near": "N 0.86 0.45 1.76; N -0.35 -1.74 0.95; Si 0.54 0.43 -2.13; Si 0.93 -1.25 2.11; N -2.59 0.35 0.35; Zr -1.61 1.47 1.85; Zr -0.77 -2.50 -1.51; Zr -2.57 -1.71 1.20; Si 1.48 1.99 2.30; Zr 1.78 2.83 -0.98; N 1.33 -3.13 -0.89"}, "moving_most_across_the_top": "the guest", "at_the_end": {"neighbours": {"N": {"count": 2, "shortest_Å": 2.03, "mean_Å": 2.03}, "Si": {"count": 2, "shortest_Å": 2.24, "mean_Å": 2.39}, "Zr": {"count": 4, "shortest_Å": 3.18, "mean_Å": 3.29}}, "charge_e": 0.37, "volume_Å³": 16.8, "moment_μB": 0.0, "cell's_moment_μB": 0.9}, "jump_Å": 3.58, "neighbours_left_behind": 7, "other_atoms_that_moved_over_1_Å": ["Si 2.2", "N 1.6"], "band": [[0.0, 0.0], [0.6, 0.1], [1.0, 0.26], [1.4, 0.52], [1.9, 0.87], [2.3, 0.95], [2.5, 0.93], [2.8, 0.94], [3.1, 1.0], [3.4, 0.97], [3.6, 0.84]], "other_bands'_tops_eV": ["1.32", "1.32 (unfinished)", "1.38 (unfinished)", "1.50 (unfinished)", "1.70 (unfinished)"], "moved_with_spin": false, "rise_in_the_cell's_pressure_from_start_to_top_GPa": 0.35}}, {"cell": 2, "solution_energy_eV": {"r²SCAN": 0.44, "PBEsol": 0.18, "RPBE": 0.59}, "barrier_eV": {"r²SCAN": 1.38, "PBEsol": 1.4, "RPBE": 1.27}, "top_over_the_element_eV": {"r²SCAN": 1.82, "PBEsol": 1.58, "RPBE": 1.86}, "end_over_start_eV": {"r²SCAN": 0.43, "PBEsol": 0.47, "RPBE": 0.32}, "log10_of_the_hop's_rate_per_s": {"100 °C": {"r²SCAN": -5.7, "PBEsol": -6.0, "RPBE": -4.3, "spread": 1.7}, "400 °C": {"r²SCAN": 2.8, "PBEsol": 2.7, "RPBE": 3.6, "spread": 0.9}}, "in_r²SCAN": {"start's_distance_from_the_void_Å": 1.9, "at_the_start": {"neighbours": {"N": {"count": 3, "shortest_Å": 2.02, "mean_Å": 2.1}, "Si": {"count": 1, "shortest_Å": 2.36, "mean_Å": 2.36}, "Zr": {"count": 5, "shortest_Å": 2.86, "mean_Å": 3.01}}, "charge_e": 0.61, "volume_Å³": 13.5, "moment_μB": 0.0, "atoms_near": "N -0.22 -0.04 -2.00; N -1.61 1.25 0.52; N -0.87 -1.99 0.29; Si 0.91 -0.37 2.14; Zr 0.13 -2.33 -1.65; Zr 0.11 2.17 1.89; Si 1.15 1.00 -2.50; Zr -2.17 -0.90 1.76; Zr -2.56 -0.21 -1.56; N 0.98 2.62 -1.86; N 2.10 -2.55 -0.62; Zr -1.37 2.89 -1.06; Zr 0.75 -3.19 1.14"}, "host_atoms_displaced_over_1_Å_at_the_start": {}, "rise_in_the_cell's_pressure_on_insertion_GPa": 0.43, "estimated_change_at_a_relaxed_volume_eV": {"solution_energy": -0.01, "barrier": -0.01}, "at_the_top": {"neighbours": {"N": {"count": 1, "shortest_Å": 2.12, "mean_Å": 2.12}, "Si": {"count": 1, "shortest_Å": 2.28, "mean_Å": 2.28}, "Zr": {"count": 4, "shortest_Å": 2.7, "mean_Å": 2.88}}, "charge_e": 0.29, "volume_Å³": 15.8, "moment_μB": 0.0, "cell's_moment_μB": 0.5}, "moving_most_across_the_top": "the guest", "at_the_end": {"neighbours": {"Si": {"count": 3, "shortest_Å": 2.34, "mean_Å": 2.49}, "Zr": {"count": 5, "shortest_Å": 2.76, "mean_Å": 3.0}}, "charge_e": -0.39, "volume_Å³": 17.2, "moment_μB": 0.0}, "jump_Å": 4.59, "neighbours_left_behind": 9, "other_atoms_that_moved_over_1_Å": [], "band": [[0.0, 0.0], [0.6, 0.32], [1.2, 0.46], [1.7, 0.57], [2.3, 0.82], [2.9, 1.01], [3.4, 1.23], [3.8, 1.36], [4.4, 0.9], [4.6, 0.63], [4.6, 0.46]], "other_bands'_tops_eV": ["2.17 (unfinished)", "2.22 (unfinished)", "3.44 (unfinished)"], "moved_with_spin": false, "rise_in_the_cell's_pressure_from_start_to_top_GPa": 0.15}}, {"cell": 3, "solution_energy_eV": {"r²SCAN": 0.32, "PBEsol": 0.19, "RPBE": 0.56}, "end_over_start_eV": {"PBEsol": 0.51, "RPBE": 0.53}, "log10_of_the_hop's_rate_per_s": {"100 °C": {"r²SCAN": -0.7, "PBEsol": -0.1, "RPBE": 1.7, "spread": 2.4}, "400 °C": {"r²SCAN": 5.6, "PBEsol": 5.9, "RPBE": 6.9, "spread": 1.3}}, "host_settled_by_eV": {"r²SCAN": 0.12}, "in_r²SCAN": {"start's_distance_from_the_void_Å": 1.4, "at_the_start": {"neighbours": {"N": {"count": 3, "shortest_Å": 1.94, "mean_Å": 2.01}, "Si": {"count": 1, "shortest_Å": 2.59, "mean_Å": 2.59}, "Zr": {"count": 5, "shortest_Å": 2.74, "mean_Å": 3.12}}, "charge_e": 0.84, "volume_Å³": 11.5, "moment_μB": 0.0}, "host_atoms_displaced_over_1_Å_at_the_start": {"N": 1}, "rise_in_the_cell's_pressure_on_insertion_GPa": 0.72, "estimated_change_at_a_relaxed_volume_eV": {"solution_energy": -0.03, "barrier": -0.02}, "at_the_top": {"neighbours": {"N": {"count": 1, "shortest_Å": 2.32, "mean_Å": 2.32}, "Si": {"count": 2, "shortest_Å": 2.24, "mean_Å": 2.3}, "Zr": {"count": 4, "shortest_Å": 2.81, "mean_Å": 2.87}}, "charge_e": -0.34, "volume_Å³": 17.7, "moment_μB": 0.0}, "moving_most_across_the_top": "the guest", "at_the_end": {"neighbours": {"Si": {"count": 3, "shortest_Å": 2.52, "mean_Å": 2.59}, "Zr": {"count": 6, "shortest_Å": 2.88, "mean_Å": 3.02}}, "charge_e": -0.35, "volume_Å³": 17.9, "moment_μB": 0.0}, "jump_Å": 2.39, "neighbours_left_behind": 4, "other_atoms_that_moved_over_1_Å": ["Si 2.1", "N 1.3", "N 1.0", "N 1.0"], "band": [[0.0, 0.0], [0.1, 0.25], [0.3, 0.43], [0.7, 0.82], [1.4, 1.05], [2.0, 0.93], [2.4, 0.81]], "other_bands'_tops_eV": ["1.18", "1.21", "1.31", "0.88 (to no well)", "1.65 (unfinished)"], "moved_with_spin": false, "rise_in_the_cell's_pressure_from_start_to_top_GPa": 0.22}}, {"cell": 3, "doubts": ["Some of these results are doubtful; see the notes after them."], "solution_energy_eV": {"r²SCAN": 0.22, "PBEsol": 0.06, "RPBE": 0.41}, "barrier_eV": {"r²SCAN": 0.86, "RPBE": 0.73}, "top_over_the_element_eV": {"r²SCAN": 1.08, "PBEsol": 0.84, "RPBE": 1.15}, "end_over_start_eV": {"r²SCAN": 0.58, "PBEsol": 0.61, "RPBE": 0.4}, "log10_of_the_hop's_rate_per_s": {"100 °C": {"r²SCAN": 1.2, "PBEsol": 2.4, "RPBE": 3.0, "spread": 1.8}, "400 °C": {"r²SCAN": 6.7, "PBEsol": 7.3, "RPBE": 7.7, "spread": 1.0}}, "host_settled_by_eV": {"r²SCAN": 0.36}, "in_r²SCAN": {"start's_distance_from_the_void_Å": 2.3, "at_the_start": {"neighbours": {"N": {"count": 2, "shortest_Å": 1.93, "mean_Å": 1.99}, "Si": {"count": 1, "shortest_Å": 2.56, "mean_Å": 2.56}, "Zr": {"count": 6, "shortest_Å": 2.72, "mean_Å": 2.98}}, "charge_e": 0.15, "volume_Å³": 15.9, "moment_μB": 0.0, "atoms_near": "N 1.26 -0.20 1.45; N 0.47 1.61 -1.19; Si 0.25 -2.24 -1.22; Zr -2.47 -1.13 0.00; Zr -1.79 1.74 -1.34; Zr 1.20 0.03 -2.64; Zr 0.59 -2.22 1.90; Zr 1.85 2.48 0.10; N -1.42 -2.53 1.38; N -2.56 -0.22 -1.97; Zr 0.99 1.07 3.05; Zr 3.26 -0.62 0.94; N -3.45 0.88 0.16"}, "host_atoms_displaced_over_1_Å_at_the_start": {"N": 1, "Si": 1}, "rise_in_the_cell's_pressure_on_insertion_GPa": 0.74, "estimated_change_at_a_relaxed_volume_eV": {"solution_energy": -0.02, "barrier": 0.0}, "at_the_top": {"neighbours": {"N": {"count": 1, "shortest_Å": 1.94, "mean_Å": 1.94}, "Si": {"count": 1, "shortest_Å": 2.27, "mean_Å": 2.27}, "Zr": {"count": 5, "shortest_Å": 2.68, "mean_Å": 2.93}}, "charge_e": -0.12, "volume_Å³": 17.5, "moment_μB": 0.0}, "moving_most_across_the_top": "the guest", "at_the_end": {"neighbours": {"N": {"count": 1, "shortest_Å": 2.02, "mean_Å": 2.02}, "Si": {"count": 1, "shortest_Å": 2.34, "mean_Å": 2.34}, "Zr": {"count": 6, "shortest_Å": 2.68, "mean_Å": 3.06}}, "charge_e": -0.27, "volume_Å³": 19.4, "moment_μB": 0.0}, "jump_Å": 2.52, "neighbours_left_behind": 5, "other_atoms_that_moved_over_1_Å": ["Si 1.7"], "band": [[0.0, 0.0], [0.3, 0.21], [0.8, 0.69], [1.3, 0.84], [1.7, 0.8], [2.1, 0.72], [2.5, 0.6]], "other_bands'_tops_eV": ["0.84", "0.84", "1.07", "1.07 (unfinished)", "2.05 (unfinished)"], "moved_with_spin": false, "rise_in_the_cell's_pressure_from_start_to_top_GPa": -0.01}, "notes_on_the_results": {"doubts": ["The host settled by 0.4 eV around this guest, so its cell is no longer quite the one that other guests met."]}}], "run_times": ["a search for paths on the learned potential PET-MAD-S 1.6 (113 atoms): 1,790 s on 16 vCPUs (Intel Xeon).", "r²SCAN relaxations and elastic bands in our DFT code, for a guest in a void, 17 runs (113 atoms): 16 to 85 s each on one H100.", "searches for saddles and their ends with a learned potential, and not DFT, 9 runs (113 atoms): 48 to 178 s each on one shared H100.", "searches for lower electronic states, and single points in r²SCAN, PBEsol and RPBE, in our DFT code, 8 runs (112 to 113 atoms): 26 to 131 s each on one H100.", "a search for paths on the learned potential PET-MAD-S 1.6, 2 runs (113 atoms): 1,492 to 1,640 s each on 4 vCPUs (AMD EPYC).", "r²SCAN relaxation of an element's crystal in our DFT code (2 atoms): 9 s on 8 vCPUs (AMD EPYC).", "PBEsol relaxation of an element's crystal in our DFT code (2 atoms): 6 s on 8 vCPUs (AMD EPYC).", "RPBE relaxation of an element's crystal in our DFT code (2 atoms): 7 s on 8 vCPUs (AMD EPYC).", "searches for lower electronic states, and single points in r²SCAN, PBEsol and RPBE, in our DFT code, 3 runs (112 atoms): 25 to 44 s each on one H200."]}